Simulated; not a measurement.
{"formula": "AsP", "space_group": "C2/m", "property": "point defect", "of": {"defect": "O on P's site"}, "method": {"name": "r²SCAN+rVV10 supercell at one k-point, searched from several starting structures in PBEsol, corrected for its size, and set against HSE06's band edges", "program": "VASP 6.6.1, with our DFT code for the band edges and the permittivity, and pydefect 0.10.1 for the correction", "known_error": "Twenty donors' levels were 0.15 eV from measured ones on average, but the seven deeper than 0.1 eV were 0.4 off and the worst 1.4; formation energies were 0.5 eV off for Schottky and Frenkel pairs, nearly all in halides, and a like calculation of neutral oxygen vacancies was 0.8 eV off; those tests had no host whose gap r²SCAN closes."}, "notes": ["Charges from +3 to −1 were calculated, in a supercell of 48 atoms whose images lie 11.0 Å apart. There, at one mean-value k-point, away from Γ, VASP relaxed 14 defect structures with PBEsol, and then, with r²SCAN+rVV10, the best at each charge that the defect held. A relaxation stops, often at its first step in the second functional, once it is predicted to gain under 4 meV more in the first or 8 meV in the second, and that gain is counted. One that runs out of steps may have up to 50 meV left. The size correction (after Kumagai and Oba) uses a static permittivity of 5.8 to 10.9 by axis, from our DFT code's perturbation theory with r²SCAN. That functional gives this crystal next to no gap, so the permittivity is a rough one, from a coarse k-mesh that avoids the points of high symmetry, and with the response to a field in HSE06."], "caution": "Some of these results are doubtful; see the notes after them.", "values": {"stable_charges": null, "transition_levels": null, "formation_energy_with_fermi_level_at_valence_band_top_eV": null, "formation_energy_with_fermi_level_in_mid_gap_eV": null}, "structure": {"cell": {"a": 10.958, "b": 3.417, "c": 5.94, "beta": 122.3}, "sites": [["As", "4i", 0.1722, 0, 0.338], ["P", "4i", 0.3127, 0, 0.143]], "relaxed_in": "r²SCAN+rVV10", "starting_structure": "a calculated one from the Alexandria database"}, "ground_state": {"method": "r²SCAN+rVV10", "program": "our DFT code", "energy_above_hull_meV_per_atom": 56, "magnetic_order": "none"}, "notes_on_the_results": {"notes": ["The band edges are HSE06's, by our DFT code, 0.3 eV apart. Aligned by the mean electrostatic potential, HSE06's valence-band top lies 0.17 eV below r²SCAN+rVV10's, and its conduction-band bottom 0.20 eV above r²SCAN+rVV10's, whose bands overlap by 0.10 eV with the supercell's settings. Since its bands meet or nearly do, r²SCAN+rVV10's edges needn't be the same states as HSE06's, so whatever rests on them is rough. Unless it is said below, a deep level stays put while those edges move, so its depth changes by that edge's shift.", "The defect's levels aren't settled, since at a charge of +3 the whole cell rearranged. Started from the same rearrangement, the perfect supercell gains nothing that matters in PBEsol, so the rearrangement is the defect's own, and reaches too far for this cell.", "The study goes on without counting those runs of the defect, so none of the numbers below is settled. That leaves no calculated state at a charge of +3, though one there may be stable. It may lie far lower, so any formation energy below may be far too high, and any charge beyond those that were calculated is a guess. As the Fermi level rises through the gap, the defect's charge goes from 0 to −1. (0/−1) is shallow: no deeper state of its hole was found, and a hydrogen-like model with a calculated band mass of 0.39 free-electron masses binds it by roughly 0.069 eV.", "At a charge of −1, it has 1 P at 1.66 Å and 1 As at 1.92 Å, where P had 2 P at 2.28 Å and 1 As at 2.37 Å (of which 1 P is now 3.26 Å away), and lies 0.7 Å off the site.", "Formation energy, not settled: 1.96 eV with the Fermi level in mid-gap (2.02 eV at the valence-band top and 1.83 eV at the conduction-band bottom), under the conditions of growth that favour the defect most, with chemical potentials, counted from the elements at 0 K, of −3.03 eV for O and 0.00 eV for P, in equilibrium with elemental P and solid P₂O₅ from the Materials Project. These energies put the crystal 56 meV per atom above its competing phases of other formulas, so it is taken as level with them, which narrows the chemical potentials' range or fixes them.", "At a charge of +3 at least one starting structure didn't settle, or rearranged the whole cell, and is left out.", "These further numbers aren't settled. A state at a charge of 0 isn't counted, since some of the charge is in a band. If it is counted, then by r²SCAN+rVV10's own states, at +2, +1, 0 and −1, (0/−1) lies 0.07 eV above the valence-band top. A carrier in a wide orbital is counted from its band edge there, and moves with it from r²SCAN to HSE06. The energy of so spread a hole depends on the cell. At its one k-point, the perfect crystal's highest filled level lies 0.15 eV below the valence-band top.", "With so narrow a gap in r²SCAN the bands are far from parabolic, so the band mass is rough, and so is a shallow level's depth. Only the nearest neighbours are listed, so longer bonds may be left out.", "The remaining notes are on the crystal's structure and ground state.", "Another structure of this formula, one from the Materials Project in space group C2/m too but with its atoms arranged differently, lies 31 meV per atom below the crystal.", "The ground state's bands, in r²SCAN+rVV10, touch or overlap only slightly, and that functional can close a real gap."]}, "run_times": {"this_property": ["Our DFT code, r²SCAN single point, 2 runs (4 atoms): 4 s (108 k-points) and 8 s (384 k-points) on 4 vCPUs (AMD EPYC).", "Our DFT code, r²SCAN single point (4 atoms, 2,304 k-points): 10 s on 16 vCPUs (AMD EPYC).", "Our DFT code, r²SCAN single point with band energies, 2 runs (4 atoms, 560 k-points): 8 s (bands at 614 k-points) and 15 s (bands at 2,242 k-points) on 16 vCPUs (AMD EPYC).", "Our DFT code, r²SCAN single point with band energies, 3 runs (4 atoms): from 7 s (225 k-points, bands at 4 k-points) to 11 s (560 k-points, bands at 30 k-points) on 4 vCPUs, summing to 27 s.", "Our DFT code, HSE06 single point with band energies, 4 runs (4 atoms, 189 k-points): from 63 s (bands at 5 k-points) to 99 s (bands at 11 k-points) on 16 vCPUs (Intel Xeon), summing to 5.5 min.", "Our DFT code, r²SCAN DFPT permittivity and Born charges with their ground state (4 atoms, 108 k-points): 3.5 min on 4 vCPUs (Intel Xeon).", "Our DFT code, HSE06 DFPT permittivity and Born charges with their ground state (4 atoms, 108 k-points): 27 min on 16 vCPUs (Intel Xeon).", "Our DFT code, r²SCAN DFPT Γ-point phonons with their ground state (4 atoms, 108 k-points): 15 s on 16 vCPUs (Intel Xeon).", "pydefect, finite-size charge corrections, 14 runs: 2 to 3 s each on 4 vCPUs (AMD EPYC), summing to 30 s.", "Its runs, timed or not, include those on the perfect crystal, and any on an element, but not those behind its hull of competing phases."]}}